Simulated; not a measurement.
{"formula": "Y4C2SeS", "space_group": "P-6m2", "property": "spin–orbit splittings at the band edges", "method": {"name": "r²SCAN with spin–orbit coupling", "program": "dft", "known_error": "In our tests on 11 semiconductors with no atom heavier than tellurium, r²SCAN's split-off energies were typically 5% under the measured ones (in Carrier and Wei, arXiv:cond-mat/0403409), while its gaps are usually too narrow, and its spin splittings have had only one test against measurement (Sakano et al., arXiv:1205.3005)."}, "notes": ["The bands, and so the gap, were made self-consistent with spin–orbit coupling, with no atom moved."], "caution": "The crystal's structure or ground state is in some doubt; see the notes after the results.", "structure": {"cell": {"a": 3.738, "c": 13.078}, "sites": [["Y", "2g", 0, 0, 0.3564], ["Y", "2h", "1/3", "2/3", 0.1523], ["C", "2i", "2/3", "1/3", 0.2542], ["Se", "1a", 0, 0, 0], ["S", "1d", "1/3", "2/3", 0.5]], "relaxed_in": "r²SCAN", "starting_structure": "a calculated one from the Open Quantum Materials Database"}, "values": {"r²SCAN_gap_without_the_coupling_eV": 0.25, "r²SCAN_gap_with_the_coupling_eV": 0.2, "valence_top_at": "Γ", "conduction_bottom_at": "M", "valence_spin_splitting_meV": 0, "valence_spin_splitting_coefficient_α_eV_Å": "under 0.05", "conduction_spin_splitting_meV": 0, "conduction_spin_splitting_coefficient_α_eV_Å": "under 0.05"}, "ground_state": {"method": "r²SCAN", "program": "dft", "energy_above_hull_meV_per_atom": 22, "magnetic_order": "none"}, "notes_on_the_results": {"notes": ["Without the coupling, neither edge is a threefold level that lies clear of the other bands, so no split-off energy is given.", "Spins at the valence edge: the band's two branches lie within 1 meV of each other. Near Γ they have no splitting that is linear in k, or one with a coefficient under 0.05 eV Å.", "Spins at the conduction edge: the band's two branches lie within 1 meV of each other. Near M they have no splitting that is linear in k, or one with a coefficient under 0.05 eV Å. The fit gives about 0.026, which is too small to be resolved here.", "The remaining notes are on the crystal's structure and ground state.", "In r²SCAN, a gap as narrow as this crystal's is often half the real one, or less."]}, "run_times": {"this_property": ["r²SCAN+SOC single point with band energies (8 atoms, 98 k-points, with a search for the band edges over many further k-points): 13 s on 16 vCPUs (AMD EPYC)."]}}